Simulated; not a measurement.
{"formula": "TmBi2O4Br", "space_group": "P4/mmm", "property": "Bader charges", "method": {"name": "r²SCAN, with Bader's analysis of the density", "program": "our DFT code", "known_error": "In our tests on ten compounds of lanthanides with 4f in the core, our DFT code's charge on the lanthanide was 0.03 to 0.08 e higher than VASP's, and no other element's differed by more."}, "notes": ["A Bader charge is not an oxidation state: in a salt it's usually smaller, and in an alloy it also counts how the atoms share the space.", "Our own script averages the atoms' charges, and gives any maximum of the density on a bond between two like atoms of a non-metal or metalloid to those atoms.", "The values leave out spin–orbit coupling.", "The remaining notes are on the crystal's structure and ground state.", "Tm is calculated as trivalent, with its 4f electrons held in the core, so their moment and levels are left out. Its PAW file is pslibrary's, regenerated with an added f projector that was set by agreement with VASP.", "Tm's empty 4f level may really lie below the conduction band, and narrow the gap.", "The gap in r²SCAN is typically 20 to 30% too narrow, by our tests.", "With spin–orbit coupling a gap in r²SCAN is usually too narrow, so it needn't be nearer the real one than the gap without.", "The ground state's values with spin–orbit coupling are our DFT code's without it, plus the changes that VASP finds in r²SCAN, since our DFT code can't add it with our PAW files that hold 4f electrons in the core."], "caution": "The crystal's structure or ground state is in some doubt; see the notes after the results.", "structure": {"cell": {"a": 3.848, "c": 9.235}, "sites": [["Tm", "1a", 0, 0, 0], ["Bi", "2h", 0.5, 0.5, 0.2661], ["O", "4i", 0, 0.5, 0.1452], ["Br", "1b", 0, 0, 0.5]], "relaxed_in": "r²SCAN", "starting_structure": "a measured one from the Crystallography Open Database"}, "values": {"mean_charges_e": {"Tm": 2.26, "Bi": 1.86, "O": -1.32, "Br": -0.72}, "mean_basin_volumes_Å3": {"Tm": 12.0, "Bi": 20.0, "O": 13.0, "Br": 32.5}}, "ground_state": {"method": "r²SCAN", "program": "our DFT code", "energy_above_hull_meV_per_atom": 0, "magnetic_order_without_4f_moments": "none"}, "notes_on_the_results": {"notes": ["The remaining notes are on the crystal's structure and ground state.", "The ground state's band edges weren't searched for again with spin–orbit coupling, so its gap with that may be too wide."]}, "run_times": {"this_property": ["Our DFT code, r²SCAN single point with Bader charges (8 atoms, 294 k-points): 9 s on 4 vCPUs (AMD EPYC)."]}}